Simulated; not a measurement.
{"formula": "Ba2PaScAs4", "space_group": "P2/m", "property": "refractive index and optical absorption", "method": {"name": "r²SCAN+rVV10 by independent particles, moved to HSE06's gap, without excitons, local fields, phonons or spin–orbit coupling", "program": "dft", "known_error": "In our tests on 54 crystals with direct gaps over 1.2 eV, it missed the refractive index measured below the gap by 3% on average, while Abbe numbers were about a quarter too high, and absorption near the edge was often only half the measured."}, "notes": ["If p, d or f levels of Pa form a band edge, spin–orbit coupling mixes them, which can brighten a weak or forbidden transition, though not one that parity forbids, and can shrink the spread between polarisations. r²SCAN+rVV10 misplaces the f levels of Pa, so the transitions from or to them are unreliable.", "The onsets share the error of HSE06's gap. In our three tests on gaps that end in an empty f level, HSE06 without spin–orbit coupling lay 0 to 1.1 eV above the measured optical gap.", "The remaining notes are on the crystal's structure and ground state.", "Few compounds of Pa have been made, so a missing competing phase is likelier than usual."], "caution": "Some of these results are doubtful; see the notes after them.", "structure": {"cell": {"a": 7.239, "b": 4.275, "c": 7.781, "beta": 108.46}, "sites": [["Ba", "1a", 0, 0, 0], ["Ba", "1e", 0.5, 0.5, 0], ["Pa", "1f", 0, 0.5, 0.5], ["Sc", "1g", 0.5, 0, 0.5], ["As", "2m", 0.2357, 0, 0.7015], ["As", "2n", 0.2658, 0.5, 0.3005]], "relaxed_in": "r²SCAN+rVV10", "starting_structure": "a calculated one from the Alexandria database"}, "values": {"refractive_index_at_long_wavelengths": 3.67, "electronic_permittivity": 13.4, "refractive_index_at_589_nm": 3.79, "refractive_index_at_589_nm_by_polarisation": {"at 47° from c": 3.36, "along b": 3.74, "at 29° from a": 4.22}, "birefringence_at_long_wavelengths": 0.194, "birefringence_at_589_nm": 0.863, "abbe_number": null, "onset_of_direct_absorption_at_1_per_μm_eV": 0.67, "onset_above_band_gap_eV": 0.26, "onset_of_direct_absorption_at_10_per_μm_eV": 1.31, "direct_absorption_at_589_nm_per_μm": 37, "efficiency_of_an_ideal_solar_cell_0.5_μm_thick_by_direct_absorption_percent": 9.0}, "ground_state": {"method": "r²SCAN+rVV10", "program": "dft", "energy_above_hull_meV_per_atom": 40, "magnetic_order": "none"}, "notes_on_the_results": {"notes": ["Every transition is moved up by 0.17 eV, which makes the least direct gap 0.53 eV, as in HSE06. The band gap in HSE06 is 0.41 eV, and without phonons nothing is absorbed between the two.", "The transition across r²SCAN+rVV10's least direct gap, at Γ, is weak: its Kane energy 2|p|²/m is 0.28 eV, as a mean over polarisations. The first transition at that point whose mean Kane energy is 1 eV or more lies 0.70 eV higher.", "Some polarisation reaches 1 per μm at 0.56 eV, and at 1.09 eV all of them do, a spread of 0.53 eV. The first polarisation lies at 47° from c and the last at 32° from c, 79° apart.", "Up to 8 eV, the mean ε₂, smoothed by 0.1 eV, has peaks of 13 at 2.2 eV and 8.6 at 5.9 eV.", "Light of 589 nm lies above the direct gap, so the index there is the real part of a complex one, which we haven't tested and which can change fast with the wavelength. The mean index doesn't rise from 656 nm to 486, where it is 3.85 and 2.95, so it has no Abbe number.", "Sunlight (AM1.5G) offers 66.9 mA/cm² above the band gap of 0.41 eV, of which a film 500 nm thick on a mirror, with no reflection at its front, absorbs 60.8 by direct transitions. With only the radiative loss of a perfect absorber with that gap, a film's efficiency would be 9.0%.", "Spin–orbit coupling, which is left out, narrows the least direct gap by 0.08 eV, and may move the onsets by as much.", "The remaining notes are on the crystal's structure and ground state.", "In r²SCAN+rVV10, a gap as narrow as this crystal's is often half the real one, or less."]}, "run_times": {"this_property": ["HSE06 single point with band energies, 2 runs (8 atoms, 72 k-points): 86 s (bands at 1 k-point) and 4.3 min (bands at 5 k-points) on 16 vCPUs.", "r²SCAN+rVV10 single point with independent-particle optics (8 atoms, 140 k-points, 70-point k-mesh for the optics, 120 bands, k·p interpolation between the k-points): 81 s on 4 vCPUs (Intel Xeon).", "r²SCAN+rVV10 single point with independent-particle optics (8 atoms, 140 k-points, 1 k-point for the optics, 38 empty bands): 47 s on 4 vCPUs (Intel Xeon).", "Together these used 1.7 vCPU-hours."]}}